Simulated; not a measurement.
{"formula": "MgHgS2", "space_group": "P-4m2", "property": "large polarons", "method": {"name": "r²SCAN, by Fröhlich's model and Feynman's solution of it, from the band masses, the Born charges and the vibrations at Γ", "program": "dft", "known_error": "In our tests on six simple semiconductors and halides, the electrons' coupling lay within 20% of the value that follows from measurements in five (listed by Devreese, arXiv:cond-mat/0004497) and was half of it in CuCl (whose measured phonon we took from memory), and holes, edges of d or f bands and compounds of Pb, Bi or Po weren't tested."}, "notes": ["Spin–orbit coupling is left out. Where an edge is made of the levels of Hg, other than s levels, it can change that carrier's mass severalfold, and the other values change with the mass.", "Masses are in electron masses, at the polar phonons' energy from each band edge, and α is the Fröhlich coupling. The model leaves out short-range forces, which can trap a carrier whatever its α.", "The remaining notes are on the crystal's structure and ground state.", "The gap in r²SCAN is typically 20 to 30% too narrow, by our tests."], "values": {"electron_frohlich_coupling": 0.989, "electron_polaron_binding_meV": 26, "electron_polaron_mass_m_e": 0.22, "hole_frohlich_coupling": 2.04, "hole_polaron_binding_meV": 55, "hole_polaron_mass_m_e": 1.4, "mean_longitudinal_polar_phonon_meV": 26}, "structure": {"cell": {"a": 4.121, "c": 5.711}, "sites": [["Mg", "1a", 0, 0, 0], ["Hg", "1c", 0.5, 0.5, 0.5], ["S", "2g", 0, 0.5, 0.233]], "relaxed_in": "r²SCAN", "starting_structure": "a calculated one, made by putting other elements into a structure from the Materials Project or the Crystallography Open Database and relaxing it with the learned potential PET-OMat"}, "ground_state": {"method": "r²SCAN", "program": "dft", "energy_above_hull_meV_per_atom": 37, "magnetic_order": "none"}, "notes_on_the_results": {"notes": ["ε∞ is 5.64 and ε₀ is 12.2, and 1/ε∞ − 1/ε₀, as a mean over directions, is 0.0949. The longitudinal polar modes that screen most lie between 8 and 47 meV. One mean stands for them only roughly.", "Electrons, at Γ: the conductivity mass is 0.18, and α uses ⟨√m⟩² = 0.18. Summed over the polar modes, α is 0.99, and with a mean phonon of 26 meV the length √(ħ/2mω) is 28.1 Å. The polaron is bound by 26.3 meV, and its mass is 0.22.", "Holes, at Γ: the conductivity mass is 0.90, and α uses ⟨√m⟩² = 0.79, over 2 bands. Summed over the polar modes, α is 2.04, and with a mean phonon of 26 meV the length √(ħ/2mω) is 13.6 Å. The polaron is bound by 55.1 meV, and its mass is 1.4. With the band's anisotropy, the coupling is taken to add to the polaron's mass as α = 2.26 would in a round band. The bands' mixing, which is left out, would make the polaron heavier. By direction and band, the masses run from about 0.18 to 2.8 or more, so one mass stands for them only roughly."]}, "run_times": {"this_property": ["r²SCAN DFPT Γ-point phonons, permittivity and Born charges with their ground state (4 atoms, 150 k-points, 700-point k-mesh for the density and further k-points of its own for the field's response): 42 s on 4 vCPUs (AMD EPYC).", "r²SCAN DFPT Γ-point phonons with their ground state (4 atoms, 576 k-points): 13 s on 16 vCPUs (AMD EPYC).", "r²SCAN single point with band energies (4 atoms, 96 k-points, bands at 49 k-points): 10 s on 4 vCPUs (AMD EPYC).", "Together these used 6.9 vCPU-minutes."]}}